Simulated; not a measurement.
{"formula": "NiRh4Ga5", "space_group": "P4/mmm", "property": "orbital make-up of the electronic states", "method": {"name": "r²SCAN, with Löwdin's projections of the states", "program": "our DFT code", "known_error": "In our tests on 61 crystals, our DFT code and VASP agreed within 0.05 eV on a centre and 1 point on a share nine times in ten, but another choice of orbitals often changes a share by 10 to 60% of itself, and typically moves a centre by 0.1 eV, or by 0.3 for an early metal's d and 0.7 for a metal's p."}, "notes": ["Our DFT code projects the states on free atoms' orbitals, made orthogonal by Löwdin's method, and our own script averages over energy, so counts and shares are approximate.", "A shell's centre is the mean energy of the middle 80% of its filled states, over all its element's atoms, and its marks are the means around their 10% and 90% points. Its count includes its share of the bonds, so a formally empty shell has one too.", "Energies are from the Fermi level, and states are counted down to −12 eV, or −17 for Ga 4s and Ga 4p. A shell may have gaps between its marks, so its centre is a mean and needn't be a level. Weight in a distant band can pull a mark far out, and the centre too.", "Densities of states are of both spins, and are converged to about 5%, except beside narrow peaks and in dips. Those at the Fermi level are averaged over about 0.1 eV, so beside a steep edge they take in its tail.", "The rest of the states lies in shells that aren't named, such as most elements' outer s, or in no orbital, as between the atoms. Most metals' empty p shells aren't projected on, so their neighbours' counts and shares take in part of that weight."], "structure": {"cell": {"a": 2.999, "c": 14.712}, "sites": [["Ni", "1a", 0, 0, 0], ["Rh", "2g", 0, 0, 0.1935], ["Rh", "2g", 0, 0, 0.3978], ["Ga", "1d", 0.5, 0.5, 0.5], ["Ga", "2h", 0.5, 0.5, 0.091], ["Ga", "2h", 0.5, 0.5, 0.295]], "relaxed_in": "r²SCAN", "starting_structure": "a calculated one from the Alexandria database"}, "values": {"filled_shells": {"Ni 3d": {"electrons_per_atom": 8.9, "centre_eV": -2.32, "lower_mark_eV": -4.0, "upper_mark_eV": -1.2}, "Rh 4d": {"electrons_per_atom": 8.4, "centre_eV": -3.26, "lower_mark_eV": -5.8, "upper_mark_eV": -1.6}, "Ga 4s": {"electrons_per_atom": 1.0, "centre_eV": -8.24, "lower_mark_eV": -10.6, "upper_mark_eV": -4.7}, "Ga 4p": {"electrons_per_atom": 2.1, "centre_eV": -4.94, "lower_mark_eV": -9.1, "upper_mark_eV": -1.7}}, "states_at_the_fermi_level_per_eV_per_atom": 0.41, "mean_states_per_eV_per_atom_in_ranges_from_the_fermi_level": {"−1.5 to 0 eV": 0.3, "−0.3 to 0 eV": 0.29, "0 to 0.3 eV": 0.55, "0 to 1.5 eV": 0.42}, "shares_at_the_fermi_level_percent": {"Rh 4d": 46, "Ga 4p": 23, "Ni 3d": 20, "Ga 4s": 6, "the rest": 5}, "states_at_the_fermi_level_per_eV_per_atom_of_its_element": {"Ni 3d": 0.83, "Rh 4d": 0.47, "Ga 4s": 0.047, "Ga 4p": 0.19}}, "ground_state": {"method": "r²SCAN", "program": "our DFT code", "energy_above_hull_meV_per_atom": 18, "magnetic_order": "none"}, "notes_on_the_results": {"notes": ["Within 1.5 eV of the Fermi level the density of states, per eV and atom and averaged over about 0.1 eV, is highest (0.61) at +0.30 eV. It stays above half of that from −0.13 to +1.33 eV. Within 1.5 eV of the Fermi level it is lowest (0.23) at −0.65 eV."]}, "run_times": {"this_property": ["Our DFT code, r²SCAN single point with density of states (10 atoms, 432 k-points, 2,420-point k-mesh for the density of states): 18 s on 16 vCPUs (AMD EPYC)."]}}